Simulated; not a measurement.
{"formula": "V3CrMn", "space_group": "Cmcm", "property": "magnetic ground state among collinear orders", "method": {"name": "r²SCAN", "program": "dft", "known_error": "On metals of V to Ni other than oxides and halides in our tests, it told rightly whether a magnet has a net moment or is an antiferromagnet in 82 of 96, made strong magnets' net moments 14% too large on average, and gave moments to 13 of 22 that have no magnetic order. Its competing phases and elements may have used any of our builds. Put on one zero, their energies agreed within 0.13 meV per atom in nine of ten, but about one magnetic run in fifty ended in another state."}, "notes": ["The moments are spins alone, and a site's is that within a sphere whose radius is about 0.4 of its atom's shortest bond.", "A label such as V1 counts that element's sites, in the structure's order.", "Moments that are too large can reverse the polarisation's sign, as they do in iron.", "r²SCAN puts the magnetic metals Cr, Fe and Co too low in energy beside many of their compounds, so one that has been made can seem unstable, most of all where that element is among its competing phases.", "In our tests r²SCAN made most magnetic metals' net moments too large, a few by over half. A weak moment can be several times too large, and even a large one may not be real."], "caution": "Some of these results are doubtful; see the notes after them.", "values": {"magnetic_order": "ferrimagnetic", "kind_of_order_is_decided_in_this_method": true, "net_moment_μB_per_formula_unit": 0.2, "magnetisation_T": 0.037, "site_moments_μB": {"V1": -0.65, "V2": -1.2, "V3": -0.63, "Cr": 1.36, "Mn": 1.69}, "spin_polarisation_at_fermi_level_percent": -33, "list_of_orders": [{"order": "the ground state's order (spins opposed in all of the Cr–V3 pairs at 2.51 Å, all of the Mn–V2 pairs at 2.52 Å and none of the V3–V3 pairs at 2.57 Å)", "energy_meV_per_magnetic_atom": 0}, {"order": "spins opposed in all of the Cr–V3 pairs at 2.51 Å, all of the Mn–V2 pairs at 2.52 Å and all of the V3–V3 pairs at 2.57 Å", "energy_meV_per_magnetic_atom": 4.8}, {"order": "spins opposed in all of the Cr–V3 pairs at 2.51 Å and all of the V3–V3 pairs at 2.57 Å (0.6 μB on only 2/3 of the V, 0.8 μB on Cr and 1.0 μB on Mn)", "energy_meV_per_magnetic_atom": 32}]}, "structure": {"cell": {"a": 4.12, "b": 14.728, "c": 4.125}, "sites": [["V", "4c", 0, 0.0529, 0.25], ["V", "4c", 0, 0.2503, 0.25], ["V", "4c", 0, 0.4475, 0.25], ["Cr", "4c", 0, 0.6502, 0.25], ["Mn", "4c", 0, 0.849, 0.25]], "relaxed_in": "r²SCAN", "starting_structure": "a calculated one from the Alexandria database"}, "ground_state": {"method": "r²SCAN", "program": "dft", "energy_above_hull_meV_per_atom": 12}, "notes_on_the_results": {"notes": ["By their coarse meshes of k-points, the list's energies can be several meV off.", "The polarisation is averaged over about 0.1 eV, and is negative since it favours the minority spin.", "Spins are opposed in all of the Cr–V1 pairs at 2.51 Å and in all of the Cr–V3 pairs at 2.51 Å.", "This is the lowest state found from 77 collinear starts. The list's distances and energies, per V or Cr or Mn atom, are from rougher runs with fewer k-points, on the structure relaxed from parallel spins. Some spins of a parallel start turned over by themselves, so there is no relaxed parallel state to compare with. The list leaves out the state without moments, which lies at +34."]}}